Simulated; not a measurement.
{"formula": "Gd2W2O7", "space_group": "I4_1/a", "property": "band gap and magnetic moments under pressure", "method": {"name": "r²SCAN+U (U = 3 eV on W), from cells of slightly less and more volume with the shape and atoms relaxed, at 0 K", "program": "dft", "known_error": "In our tests of r²SCAN on nine mostly stiff crystals without moments, the gap's dE/d ln V was on average 1.0 eV from the measured one and its dE/dP 7 meV per GPa, though a soft crystal's error per GPa can be many times that, and those tests say nothing of a magnet's slopes."}, "notes": ["The slopes leave out spin–orbit coupling, which can change them.", "The remaining notes are on the crystal's structure and ground state.", "The gap in r²SCAN+U may be too narrow, but a U on Mo or W can also open a gap in a crystal that is really a metal.", "The magnetic orders were compared without spin–orbit coupling, which is strong on W, and can change which is lowest.", "r²SCAN+U can choose the wrong magnetic order, or give one to a crystal that really has none.", "With a U, an order of the d orbitals can distort a crystal far more than it really does."], "caution": "The crystal's structure or ground state is in some doubt; see the notes after the results.", "values": {"gap_slope_with_pressure_meV_per_GPa": -11.1, "gap_slope_with_log_volume_eV": 2.21, "least_direct_gap_slope_with_log_volume_eV": 1.53, "log_moment_slope_with_log_volume": 0.03, "hydrostatic_bulk_modulus_GPa": 199}, "structure": {"origin_choice": 2, "cell": {"a": 7.36, "c": 10.382}, "sites": [["Gd", "8c", 0, 0, 0], ["W", "8d", 0, 0, 0.5], ["O", "4a", 0, 0.25, 0.125], ["O", "8e", 0, 0.25, 0.4142], ["O", "16f", 0.209, 0.0348, 0.6332]], "relaxed_in": "r²SCAN+U (U = 3 eV on W)", "starting_structure": "a guess, made by putting other elements into another crystal's structure, and relaxing or resizing it with learned potentials"}, "ground_state": {"method": "r²SCAN+U", "program": "dft", "energy_above_hull_meV_per_atom": 39, "band_gap_eV": 1.13, "band_gap_with_spin_orbit_eV": 1.16, "magnetic_order": "ferromagnetic", "kind_of_order_is_decided_in_this_method": false}, "notes_on_the_results": {"notes": ["With 2% less and more volume (steps of 0.02 in ln V), and the shape and atoms relaxed, in the same magnetic order, the pressure changes by +4.15 and −3.81 GPa, which is a bulk modulus of 199 GPa. Each 1% of volume changes a by 0.33% and c by 0.34%.", "The r²SCAN+U gap changes by −44 meV when squeezed and by +44 meV when stretched, so dE/d ln V is 2.21 eV and dE/dP is −11.1 meV per GPa.", "The least direct gap changes by −31 meV when squeezed and by +30 meV when stretched, so its dE/d ln V is 1.53 eV and its dE/dP is −7.7 meV per GPa.", "The integral of the spin density's size, which is 1.65 μB per atom, changes by −0.06% when squeezed and by +0.07% when stretched, so d ln m/d ln V is 0.03. The net moment doesn't change.", "The remaining notes are on the crystal's structure and ground state.", "The crystal's relaxation began in space group Fd-3m with 22 atoms in the primitive cell, and didn't keep that symmetry.", "The lowest calculated mixture of competing phases rests on the fitted energy of W, with which that metal's compounds are usually off by 0.1 eV for each of its atoms, and seldom by over 0.3. Alloys and other metal-rich compounds of W are left out in r²SCAN+U, and one of them might lower the mixture.", "The magnetic order is undecided, since the lowest states are too close to rank with confidence."]}, "run_times": {"this_property": ["r²SCAN+U relaxation in a fixed cell, 5 runs (22 atoms, 5×5×5 k-mesh, spin-polarised): from 12 s (1 step) to 44 s (5 steps) on 16 vCPUs (AMD EPYC), summing to 2.3 min.", "r²SCAN+U single point with band energies, 3 runs (22 atoms, 5×5×5 k-mesh, bands at 18 k-points, spin-polarised): 16 to 20 s each on 16 vCPUs (AMD EPYC), summing to 53 s.", "Together these used 51 vCPU-minutes."]}}